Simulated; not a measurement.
{"formula": "SrCuSF", "space_group": "P4/nmm", "property": "band gap", "method": {"name": "HSE06, without phonons or spin–orbit coupling, but for the values that name the coupling", "program": "dft", "known_error": "In our tests on 80 compounds of Cu or Ag, HSE06 missed the measured gap by 0.35 eV on average, and was usually too narrow."}, "structure": {"origin_choice": 2, "cell": {"a": 3.935, "c": 8.663}, "sites": [["Sr", "2c", 0.25, 0.25, 0.3308], ["Cu", "2a", 0.75, 0.25, 0], ["S", "2c", 0.25, 0.25, 0.8396], ["F", "2b", 0.75, 0.25, 0.5]], "relaxed_in": "r²SCAN", "starting_structure": "a calculated one from the Materials Project"}, "values": {"band_gap_eV": 2.88, "gap_type": "direct", "valence_top_at": "Γ", "conduction_bottom_at": "Γ", "least_direct_gap_eV": 2.88, "band_gap_with_spin_orbit_eV": 2.86}, "measured": ["Measured: band gap 3.1 eV."], "ground_state": {"method": "r²SCAN", "program": "dft", "energy_above_hull_meV_per_atom": 0, "band_gap_eV": 2.04, "magnetic_order": "none"}, "notes_on_the_results": {"notes": ["The gap with spin–orbit coupling is HSE06's, less the 0.02 eV that the coupling takes from the gap in r²SCAN on this structure."]}, "run_times": {"this_property": ["HSE06 single point (8 atoms, 64 k-points): 11 s on 16 vCPUs (Intel Xeon).", "r²SCAN+SOC single point with band energies (8 atoms, 64 k-points, with a search for the band edges): 33 s on 16 vCPUs (AMD EPYC).", "Together these used 12 vCPU-minutes.", "Of these, the runs added for a study of the band edges with spin–orbit coupling used 8.8 vCPU-minutes."]}}